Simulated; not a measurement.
{"formula": "Cs3Y(PO4)2", "space_group": "P2_1", "property": "Bader charges", "method": {"name": "r²SCAN, with Bader's analysis of the density", "program": "our DFT code", "known_error": "In our tests on over 100 crystals, our DFT code's and VASP's mean charges of an element differed by 0.01 e in the median, and by about 0.3 e at most, in perchlorates, where our DFT code's match a calculation with all the electrons."}, "notes": ["A Bader charge is not an oxidation state: in a salt it's usually smaller, and in an alloy it also counts how the atoms share the space.", "Our own script averages the atoms' charges, and gives any maximum of the density on a bond between two like atoms of a non-metal or metalloid to those atoms.", "The remaining notes are on the crystal's structure and ground state.", "The gap in r²SCAN is typically 20 to 30% too narrow, by our tests."], "values": {"mean_charges_e": {"Cs": 0.88, "Y": 2.31, "P": 3.86, "O": -1.58}, "mean_basin_volumes_Å3": {"Cs": 35.1, "Y": 12.8, "P": 2.8, "O": 17.4}}, "structure": {"cell": {"a": 10.253, "b": 10.378, "c": 10.591, "beta": 107.64}, "sites": [["Cs", "2a", 0.0099, 0, 0.2952], ["Cs", "2a", 0.0315, 0.35, 0.1659], ["Cs", "2a", 0.2728, 0.0624, 0.0662], ["Cs", "2a", 0.2811, 0.4776, 0.5184], ["Cs", "2a", 0.332, 0.5965, 0.9572], ["Cs", "2a", 0.4768, 0.8974, 0.7207], ["Y", "2a", 0.1587, 0.1453, 0.6628], ["Y", "2a", 0.3428, 0.79, 0.3361], ["P", "2a", 0.0978, 0.6704, 0.1491], ["P", "2a", 0.1334, 0.7984, 0.5762], ["P", "2a", 0.3627, 0.1351, 0.4261], ["P", "2a", 0.3991, 0.2735, 0.8464], ["O", "2a", 0.0119, 0.2486, 0.4992], ["O", "2a", 0.0228, 0.1529, 0.7928], ["O", "2a", 0.0565, 0.616, 0.0089], ["O", "2a", 0.1149, 0.9369, 0.6248], ["O", "2a", 0.1422, 0.8146, 0.1547], ["O", "2a", 0.201, 0.7119, 0.6939], ["O", "2a", 0.2185, 0.8039, 0.4783], ["O", "2a", 0.2282, 0.6024, 0.2411], ["O", "2a", 0.2672, 0.3391, 0.7559], ["O", "2a", 0.2795, 0.1238, 0.5238], ["O", "2a", 0.2908, 0.2207, 0.3088], ["O", "2a", 0.3634, 0.1266, 0.8314], ["O", "2a", 0.3854, 0.9982, 0.3764], ["O", "2a", 0.434, 0.3152, 0.9904], ["O", "2a", 0.4785, 0.8002, 0.2072], ["O", "2a", 0.4942, 0.6908, 0.4988]], "relaxed_in": "r²SCAN", "starting_structure": "a measured one from the Crystallography Open Database"}, "ground_state": {"method": "r²SCAN", "program": "our DFT code", "energy_above_hull_meV_per_atom": 0, "magnetic_order": "none"}, "run_times": {"this_property": ["Our DFT code, r²SCAN single point with Bader charges (56 atoms, 36 k-points): 65 s on 16 vCPUs (AMD EPYC)."]}}